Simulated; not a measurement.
{"material": "Cr(110) on HfO₂(110) (polar orthorhombic hafnia structure)", "family": "metal films on oxides and halides", "design": {"metal": "Cr(110)", "substrate": "o-HfO2(110)"}, "interface": "Cr(110) on HfO₂(110) (polar orthorhombic hafnia structure)", "metal_structure": "bcc", "model": "A clean film on a clean face, at 0 K. It is strained to a common cell with at least six of its atoms to a layer, and never to a smaller one or a multiple of that, even where the two lattices match, so it usually meets the face at many different sites. The work of adhesion is the work to part them, or twice the metal's surface energy if that is less. The contact angle follows from it by the Young–Dupré equation.", "method": "r²SCAN+rVV10 with PAW at 450 eV, in our DFT code. The learned potential PET-MAD searched for the face's reconstruction and the film's placing, and DFT relaxed the lowest that it found, with the ceramic's lower half held and the film's outer layers rigid. There is no dipole correction. Each material's crystal and surface energy, and an insulator's band edges, were calculated once beforehand, and aren't among this design's timed runs.", "check_against_measurements": {"summary": "The work of adhesion was compared with published wetting, mostly read at second hand (Harding 1970, Ogino 1973, Li 1992, Gladkikh 2015, and others). Nearly all is of liquid drops, whose works were divided by 0.78, the median ratio of the liquids' measured tensions to the calculated surface energies. On 46 pairs, changes were 0.73 J/m² off, against 0.84 for predicting none, but changes of substrate alone were no better than predicting none, and Fe, Co and Ni on silica came out about 1 J/m² too low. So the least change is supported only for a change of metal. A single contact angle, fitted to all pairs, does better, at 0.60. Pairs that reacted in the laboratory were left out, though some are allowed here, such as Ti on MgO. The angle was not scored, and the height and the barrier are unchecked. Three pairs that were found later, on Y₂O₃ and BaTiO₃, were missed by 0.4 to 0.6 J/m², and leave those figures nearly as they are. Only 16 of the listed crystals were compared, so the rest are unchecked, as are films of Sb, Bi and compounds.", "properties": {"work of adhesion": {"bar": "missed, with an error in a change of 0.73 J/m² where at most 0.45 was allowed, and 73% of signs right where 80% were needed", "least_change_taken_as_resolved": "0.8 J/m²"}}, "failed": {"a work of adhesion's change between two substrates": "an error in a change of 0.68 J/m², against a bar of 0.45 and 0.60 for predicting no change"}}, "warnings": ["This method makes chromium far too magnetic, with 2.4 to 2.8 μB inside test films and a lattice constant of 2.945 Å in our DFT code, and 2.7 μB and 2.950 Å for the crystal in VASP, against a measured 0.62 μB and 2.884 Å (as quoted by Harris-Lee et al. 2021, arXiv:2103.02532). Held nonmagnetic, in cells of other strains, its surface energy was a quarter higher, and its work to part about 0.1 J/m² higher on three oxides and 1.0 higher on one nitride. So its values needn't be real chromium's.", "The pair was screened for reactions by a potential with no spin, which can miss this metal's."], "work_of_adhesion_J_per_m2": 2.26, "work_to_part_J_per_m2": 2.26, "work_to_part_before_sides_relax_J_per_m2": 3.47, "work_to_part_by_PET_MAD_J_per_m2": 2.26, "given_back_as_sides_relax_J_per_m2": {"film": 0.14, "ceramic": 1.06}, "contact_angle_degrees": 106, "metal_surface_energy_J_per_m2": 3.13, "ceramic_surface_energy_mean_of_both_faces_J_per_m2": 2.02, "first_layer_above_highest_ceramic_atom_angstrom": 1.44, "first_layer_to_nearest_ceramic_atom": {"Cr–O": {"least_angstrom": 2.02, "mean_angstrom": 2.3, "film_atoms": 6, "film_atoms_near_the_least": 5, "near_means_within_angstrom": 0.35}, "Cr–Hf": {"least_angstrom": 2.69, "mean_angstrom": 2.99, "film_atoms": 6, "film_atoms_near_the_least": 4, "near_means_within_angstrom": 0.35}}, "in_the_top_angstrom_of_a_cell_of_the_bare_face": "4 O and 2 Hf", "area_angstrom2": 36.6, "film_principal_strains": [0.0047, -0.011], "angle_as_laid_between_film_shortest_in_plane_bond_and_face_shortest_repeat_degrees": 0.0, "k_mesh": [5, 4, 1], "electron_barrier_with_HSE06_edges_eV": 1.86, "ceramic_HSE06_gap_on_its_mesh_eV": 6.14, "barrier_range_over_the_middle_atoms_eV": 0.79, "barrier_definition": "The bulk's HSE06 conduction edge, lined up on the electrostatic potential at the slab's middle atoms, less the slab's r²SCAN+rVV10 Fermi level. The range is the span of those atoms' line-ups. That span is between single sites of a thin, relaxed slab, and isn't the mean's error. In 173 test designs the innermost atoms alone moved the mean by at most about 0.25 eV.", "bulk_HSE06_and_r2SCAN_edges_seconds_on_16_CPUs": 103, "crystals": ["HfO₂ is indexed in Pca21, with a = 5.230 Å, b = 5.018 Å, c = 5.045 Å, as DFT relaxed it. It started from the Materials Project's entry mp-685097, which PET-MAD relaxed first."], "structure_relaxed_by_PET_MAD": {"cell_angstrom": [[0.0, 5.045, 0.0], [-7.248, 0.0, 0.0], [0.0, 0.0, 28.455]], "elements": ["O", "O", "O", "Hf", "Hf", "O", "O", "Hf", "Hf", "O", "O", "O", "O", "O", "O", "Hf", "Hf", "O", "O", "Hf", "Hf", "O", "O", "O", "O", "O", "O", "Hf", "Hf", "O", "O", "Hf", "Hf", "O", "O", "O", "Cr", "Cr", "Cr", "Cr", "Cr", "Cr", "Cr", "Cr", "Cr", "Cr", "Cr", "Cr", "Cr", "Cr", "Cr", "Cr", "Cr", "Cr", "Cr", "Cr", "Cr", "Cr", "Cr", "Cr"], "positions_angstrom": [[-2.454, 1.201, 5.5], [-6.848, 3.395, 5.515], [-2.361, 3.814, 5.672], [-4.039, 0.007, 5.947], [-0.706, 4.972, 5.973], [-5.944, 0.827, 6.04], [-4.441, 3.233, 6.796], [-2.484, 2.509, 7.228], [-6.286, 2.542, 7.247], [-0.796, 1.267, 7.596], [-3.631, 0.718, 7.706], [-0.757, 3.81, 7.702], [-5.897, 1.255, 9.059], [-3.083, 3.217, 9.101], [-5.81, 3.787, 9.154], [-0.362, 0.016, 9.394], [-4.152, 5.023, 9.566], [-2.184, 0.693, 9.977], [-0.685, 3.243, 10.437], [-5.995, 2.519, 10.837], [-2.469, 2.493, 11.004], [-4.336, 1.244, 11.227], [-7.113, 0.792, 11.327], [-4.182, 3.757, 11.309], [-2.292, 1.242, 12.892], [-6.456, 3.345, 12.688], [-2.008, 3.788, 12.786], [-3.89, -0.084, 12.933], [-0.363, 5.061, 13.151], [-5.571, 0.729, 13.682], [-4.108, 3.319, 14.172], [-2.146, 2.576, 14.595], [-6.004, 2.552, 14.578], [-0.5, 1.32, 14.788], [-3.243, 0.942, 15.67], [-0.432, 3.812, 14.89], [-4.954, 5.831, 16.917], [-2.742, 7.294, 17.166], [-7.523, 8.995, 16.874], [-5.066, 8.174, 17.144], [-2.626, 4.741, 17.052], [-7.428, 6.374, 16.91], [-6.289, 7.302, 18.895], [-3.849, 9.028, 18.938], [-8.654, 5.601, 18.884], [-3.863, 6.458, 18.955], [-8.657, 8.118, 18.922], [-6.28, 4.808, 18.92], [-5.064, 5.618, 20.872], [-2.648, 7.3, 20.872], [-7.48, 8.981, 20.872], [-5.064, 8.14, 20.872], [-2.648, 4.777, 20.872], [-7.48, 6.459, 20.872], [-6.272, 7.3, 22.955], [-3.856, 8.981, 22.955], [-8.688, 5.618, 22.955], [-3.856, 6.459, 22.955], [-8.688, 8.14, 22.955], [-6.272, 4.777, 22.955]]}, "structure_relaxed_by_DFT": {"cell_angstrom": [[0.0, 5.045, 0.0], [-7.248, 0.0, 0.0], [0.0, 0.0, 28.455]], "elements": ["O", "O", "O", "Hf", "Hf", "O", "O", "Hf", "Hf", "O", "O", "O", "O", "O", "O", "Hf", "Hf", "O", "O", "Hf", "Hf", "O", "O", "O", "O", "O", "O", "Hf", "Hf", "O", "O", "Hf", "Hf", "O", "O", "O", "Cr", "Cr", "Cr", "Cr", "Cr", "Cr", "Cr", "Cr", "Cr", "Cr", "Cr", "Cr", "Cr", "Cr", "Cr", "Cr", "Cr", "Cr", "Cr", "Cr", "Cr", "Cr", "Cr", "Cr"], "positions_angstrom": [[-2.454, 1.201, 5.5], [-6.848, 3.395, 5.515], [-2.361, 3.814, 5.672], [-4.039, 0.007, 5.947], [-0.706, 4.972, 5.973], [-5.944, 0.827, 6.04], [-4.441, 3.233, 6.796], [-2.484, 2.509, 7.228], [-6.286, 2.542, 7.247], [-0.796, 1.267, 7.596], [-3.631, 0.718, 7.706], [-0.757, 3.81, 7.702], [-5.897, 1.255, 9.059], [-3.083, 3.217, 9.101], [-5.81, 3.787, 9.154], [-0.362, 0.016, 9.394], [-4.152, 5.023, 9.566], [-2.184, 0.693, 9.977], [-0.685, 3.223, 10.397], [-5.995, 2.522, 10.853], [-2.469, 2.502, 11.025], [-4.334, 1.255, 11.211], [-7.09, 0.77, 11.3], [-4.175, 3.774, 11.302], [-2.264, 1.243, 12.84], [-6.449, 3.332, 12.674], [-1.981, 3.788, 12.756], [-3.875, -0.069, 12.947], [-0.346, 5.058, 13.15], [-5.568, 0.721, 13.654], [-4.092, 3.284, 14.076], [-2.144, 2.57, 14.565], [-5.971, 2.55, 14.584], [-0.489, 1.323, 14.741], [-3.197, 0.897, 15.553], [-0.427, 3.814, 14.86], [-4.992, 5.639, 16.898], [-2.767, 7.204, 17.145], [-7.479, 8.87, 16.866], [-5.113, 8.112, 17.163], [-2.641, 4.632, 17.001], [-7.502, 6.367, 16.888], [-6.307, 7.236, 19.096], [-3.857, 8.936, 19.128], [-8.692, 5.53, 19.082], [-3.872, 6.387, 19.149], [-8.693, 8.062, 19.09], [-6.297, 4.741, 19.09], [-5.076, 5.558, 21.199], [-2.66, 7.239, 21.199], [-7.492, 8.921, 21.199], [-5.076, 8.08, 21.199], [-2.66, 4.717, 21.199], [-7.492, 6.399, 21.199], [-6.284, 7.239, 23.281], [-3.868, 8.921, 23.281], [-8.7, 5.558, 23.281], [-3.868, 6.399, 23.281], [-8.7, 8.08, 23.281], [-6.284, 4.717, 23.281]]}, "notes_on_the_results": {"warnings": ["The ceramic's top, from which the height is taken, is at its highest O, and 0.67 Å above the bare face's. Of the atoms in its outer 1 Å, 1 of 4 O has risen by 0.69 Å, 2 of 2 Hf have risen by 0.15 to 0.16 Å and 1 of 4 O has sunk by 0.27 Å. The rest have kept their heights within 0.1 Å."]}, "run_times": ["search of a film's placings with PET-MAD (60 atoms): 74 s on 16 vCPUs (AMD EPYC).", "r²SCAN+rVV10 relaxation of a slab in our DFT code, 6 runs (24 to 60 atoms): 69 to 520 s each on 16 vCPUs (AMD EPYC).", "r²SCAN+rVV10 levels of a slab in our DFT code (60 atoms): 132 s on 16 vCPUs (AMD EPYC)."]}